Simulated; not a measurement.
{"formula": "Bi2MnCrO6", "space_group": "P1", "property": "band gap and magnetic moments under pressure", "method": {"name": "r²SCAN+U (U = 1.7 eV on Mn and 1 eV on Cr), from cells of slightly less and more volume with the shape and atoms relaxed, at 0 K", "program": "dft", "known_error": "In our tests of r²SCAN on nine mostly stiff crystals without moments, the gap's dE/d ln V was on average 1.0 eV from the measured one and its dE/dP 7 meV per GPa, though a soft crystal's error per GPa can be many times that, and those tests say nothing of a magnet's slopes."}, "notes": ["The slopes leave out spin–orbit coupling, which can change them.", "The remaining notes are on the crystal's structure and ground state.", "In our tests on oxides, the gap in r²SCAN with a U missed measured ones by 0.5 eV on average, and was about as often too wide as too narrow.", "r²SCAN+U can choose the wrong magnetic order, or give one to a crystal that really has none."], "caution": "Some of these results are doubtful; see the notes after them.", "values": {"gap_slope_with_pressure_meV_per_GPa": 0.1, "gap_slope_with_log_volume_eV": -0.01, "least_direct_gap_slope_with_log_volume_eV": -0.38, "log_moment_slope_with_log_volume": 0.14, "hydrostatic_bulk_modulus_GPa": 108}, "structure": {"cell": {"a": 5.392, "b": 5.451, "c": 5.637, "alpha": 118.69, "beta": 117.7, "gamma": 90.14}, "sites": [["Bi", "1a", 0, 0, 0], ["Bi", "1a", 0.4858, 0.5043, 0.0018], ["Mn", "1a", 0.7693, 0.3329, 0.5554], ["Cr", "1a", 0.2806, 0.8421, 0.5664], ["O", "1a", 0.0765, 0.1501, 0.5602], ["O", "1a", 0.1155, 0.6424, 0.1063], ["O", "1a", 0.4506, 0.1083, 0.0492], ["O", "1a", 0.5474, 0.6088, 0.6616], ["O", "1a", 0.6112, 0.1161, 0.6637], ["O", "1a", 0.9645, 0.6384, 0.5547]], "relaxed_in": "r²SCAN+U (U = 1.7 eV on Mn and 1 eV on Cr)", "starting_structure": "a calculated one from the Alexandria database"}, "ground_state": {"method": "r²SCAN+U", "program": "dft", "energy_above_hull_meV_per_atom": 41, "band_gap_eV": 0.74, "band_gap_with_spin_orbit_eV": 0.72, "magnetic_order": "ferromagnetic"}, "notes_on_the_results": {"notes": ["With 2% less and more volume (steps of 0.02 in ln V), and the shape and atoms relaxed, in the same magnetic order, the pressure changes by +2.33 and −1.99 GPa, which is a bulk modulus of 108 GPa. Each 1% of volume changes a by 0.16%, b by 0.29% and c by 0.25%, and the angles too.", "The r²SCAN+U gap changes by −3 meV when squeezed and by −3 meV when stretched, so dE/d ln V is −0.01 eV and dE/dP is 0.1 meV per GPa. The two sides differ, so that slope is rough.", "The least direct gap changes by +7 meV when squeezed and by −9 meV when stretched, so its dE/d ln V is −0.38 eV and its dE/dP is 3.5 meV per GPa.", "The integral of the spin density's size, which is 0.73 μB per atom, changes by −0.28% when squeezed and by +0.28% when stretched, so d ln m/d ln V is 0.14. The net moment doesn't change.", "A slope of under 1 eV in the volume is within the method's error, so even its sign is unsure."]}, "run_times": {"this_property": ["r²SCAN+U relaxation in a fixed cell, 11 runs (10 atoms, 7×7×7 k-mesh, spin-polarised): from 46 s to 91 s (both of those: 5 steps) on 16 vCPUs (AMD EPYC), summing to 13 min.", "r²SCAN+U single point with band energies, 3 runs (10 atoms, 7×7×7 k-mesh, spin-polarised): from 32 s (bands at 147 k-points) to 39 s (bands at 146 k-points) on 16 vCPUs (AMD EPYC), summing to 1.7 min.", "Together these used 3.9 vCPU-hours."]}}